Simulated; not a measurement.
{"formula": "GaZr2(PO4)3", "space_group": "R-3c", "property": "electric field gradients and quadrupole couplings", "method": {"name": "r²SCAN", "program": "dft", "known_error": "In our tests on 74 crystals, 83 quadrupole couplings of various elements lay typically 10% from the measured ones, and within 25% four times in five, though small ones can be far off."}, "notes": ["The gradients are for atoms at rest. Vzz is the tensor's principal value of largest size. A coupling is the size of eQVzz/h, for the isotope's tabulated quadrupole moment Q (Stone, IAEA, INDC(NDS)-0833, 2021). A site's number counts its element's sites in the structure's order.", "The remaining notes are on the crystal's structure and ground state.", "The gap in r²SCAN is typically 20 to 30% too narrow, by our tests."], "structure": {"cell": {"a": 8.8, "c": 23.79}, "sites": [["Ga", "6b", 0, 0, 0], ["Zr", "12c", 0, 0, 0.1486], ["P", "18e", 0.2879, 0, 0.25], ["O", "36f", 0.0255, 0.1977, 0.906], ["O", "36f", 0.0357, 0.2077, 0.1981]], "relaxed_in": "r²SCAN", "starting_structure": "a calculated one from the Materials Project"}, "values": {"sites": {"Ga": {"Vzz_1e21_V_per_m2": -2.35, "asymmetry": 0.0, "Vzz_axis": "along c", "isotope": "69Ga", "quadrupole_coupling_size_MHz": 9.74, "highest_NQR_line_MHz": 4.87}, "Zr": {"Vzz_1e21_V_per_m2": -1.77, "asymmetry": 0.0, "isotope": "91Zr", "quadrupole_coupling_size_MHz": 7.54, "highest_NQR_line_MHz": 2.26}, "P": {"Vzz_1e21_V_per_m2": 0.39, "asymmetry": 0.53}, "O1": {"Vzz_1e21_V_per_m2": 9.06, "asymmetry": 0.21, "isotope": "17O", "quadrupole_coupling_size_MHz": 5.61, "highest_NQR_line_MHz": 1.67}, "O2": {"Vzz_1e21_V_per_m2": 9.12, "asymmetry": 0.04, "isotope": "17O", "quadrupole_coupling_size_MHz": 5.65, "highest_NQR_line_MHz": 1.69}}}, "ground_state": {"method": "r²SCAN", "program": "dft", "energy_above_hull_meV_per_atom": 44, "magnetic_order": "none"}, "notes_on_the_results": {"notes": ["By Löwdin's projections, Ga's p orbital along the axis of Vzz holds 0.24 electrons, and the two across it 0.14 each on average. These counts move charge from anions to cations, so they compare only between sites with like neighbours, and to about 0.03 electron. In our tests an imbalance of under 0.2 electron followed the gradient poorly."]}, "run_times": {"this_property": ["r²SCAN single point with electric field gradients (36 atoms, 108 k-points): 9 s on 16 vCPUs (AMD EPYC).", "r²SCAN single point (36 atoms, 108 k-points): 14 s on 16 vCPUs (AMD EPYC).", "Together these used 6.1 vCPU-minutes."]}}